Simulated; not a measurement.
{"formula": "KNaCeBr6", "space_group": "P4_2nm", "property": "orbital make-up of the electronic states", "method": {"name": "r²SCAN+rVV10, with Löwdin's projections of the states", "program": "our DFT code", "known_error": "In our tests on 61 crystals, our DFT code and VASP agreed within 0.05 eV on a centre and 1 point on a share nine times in ten, but another choice of orbitals often changes a share by 10 to 60% of itself, and typically moves a centre by 0.1 eV, or by 0.3 for an early metal's d and 0.7 for a metal's p."}, "notes": ["Our DFT code projects the states on free atoms' orbitals, made orthogonal by Löwdin's method, and our own script averages over energy, so counts and shares are approximate.", "A shell's centre is the mean energy of the middle 80% of its filled states, over all its element's atoms, and its marks are the means around their 10% and 90% points. Its count includes its share of the bonds, so a formally empty shell has one too.", "Energies are from the valence-band top, and states are counted down to −12 eV, or −17 for K 3p, Ce 5d and Br 4p. A shell may have gaps between its marks, so its centre is a mean and needn't be a level. Weight in a distant band can pull a mark far out, and the centre too.", "The shares of the highest filled and the lowest empty state are means over any states that are degenerate with them. Those within 0.3 eV can differ, since a flatter band nearby can outweigh that state.", "Most metals' empty p shells aren't projected on, so their neighbours' counts and shares take in part of that weight.", "The d shell of Ce is wide enough to take in part of the neighbours' states, so its weight in the filled states can be too high.", "These states are calculated without spin–orbit coupling, which would split Br 4p and Ce 4f.", "The remaining notes are on the crystal's structure and ground state.", "r²SCAN leaves the 4f electron of trivalent Ce at the Fermi level, which can make an insulator a metal. A partly filled 4f shell has several states in r²SCAN, and a calculation can end in one that is up to 0.1 eV per atom above the lowest.", "The gap of a halide in r²SCAN+rVV10 is typically 25 to 35% too narrow, by our tests."], "caution": "The crystal's structure or ground state is in some doubt; see the notes after the results.", "structure": {"cell": {"a": 7.007, "c": 13.28}, "sites": [["K", "2a", 0, 0, 0], ["Na", "2a", 0, 0, 0.3315], ["Ce", "2a", 0, 0, 0.6647], ["Br", "4c", 0.1839, 0.1839, 0.5056], ["Br", "4c", 0.2027, 0.2027, 0.81], ["Br", "4c", 0.2194, 0.2194, 0.1769]], "relaxed_in": "r²SCAN+rVV10", "starting_structure": "a calculated one from the Alexandria database"}, "values": {"filled_shells": {"K 3p": {"electrons_per_atom": 6.0, "centre_eV": -11.72, "lower_mark_eV": -11.9, "upper_mark_eV": -11.7}, "Ce 5d": {"electrons_per_atom": 2.0, "centre_eV": null, "lower_mark_eV": null, "upper_mark_eV": -1.3}, "Ce 4f": {"electrons_per_atom": 1.0, "centre_eV": -0.88, "lower_mark_eV": -1.3, "upper_mark_eV": -0.6}, "Br 4p": {"electrons_per_atom": 5.4, "centre_eV": -1.19, "lower_mark_eV": -2.2, "upper_mark_eV": -0.4}}, "shares_within_0.3_eV_of_the_valence_band_top_percent": {"Br 4p": 99, "Ce 4f": 1}, "shares_within_0.3_eV_of_the_conduction_band_bottom_percent": {"Ce 4f": 96, "Br 4p": 4}, "shares_of_the_highest_filled_state_percent": {"Br 4p": 100}, "shares_of_the_lowest_empty_state_percent": {"Ce 4f": 100}}, "ground_state": {"method": "r²SCAN+rVV10", "program": "our DFT code", "energy_above_hull_meV_per_atom": 41, "magnetic_order": "none"}, "notes_on_the_results": {"notes": ["Part of Ce 5d lies far down, among the s bands, which pull its lower mark down to −13.4 eV, and can pull its centre too, which comes out at −3.07 eV, so neither is given as a value.", "The highest energy at which K 3p holds most of the states is −11.70 eV, and the next band begins 9.10 eV above that.", "The remaining notes are on the crystal's structure and ground state.", "Its Ce comes out tetravalent, with no moment, which is doubtful in a compound without N, O, F or Cl: in our tests Ce was trivalent in all 30 such compounds that had a gap and a measured structure, though most of their formulas ask for that. So the real crystal, if it exists, may have moments on Ce, and then a narrower gap or none, whatever the method's usual error."]}, "run_times": {"this_property": ["Our DFT code, r²SCAN+rVV10 single point with density of states (18 atoms, 48 k-points, 320-point k-mesh for the density of states): 2.1 min on 16 vCPUs (Intel Xeon)."]}}